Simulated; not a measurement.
{"material": "amorphous SiO₂/largely crystalline HfO₂ with an oxide layer of 75% Ce and 25% Dy", "family": "dipole layers between amorphous silica and largely crystalline hafnia", "design": {"dopant": "Ce", "codopant": "Dy", "share": 25}, "added_cations_1e14_per_cm2": {"Ce": 5.44, "Dy": 1.81}, "method": "Learned potentials made this structure. NEP89 quenched the two films, and PET-MAD relaxed them, and then, with every mass set to 25 u, melted the middle of the stack at 5000 K, held it at 3200 K for 4.5 ps, cooled it to 1400 K in 9 ps and then to 100 K, and relaxed it. r²SCAN in our DFT code at 500 eV (PAW, Γ point, dipole correction) then relaxed it for up to 12 steps, towards 0.12 eV/Å. Atoms tagged 0 stayed where the potentials put them, and those tagged 2 moved as one body. The undoped stacks' and crystalline oxides' values were calculated beforehand in our DFT code, with the same PAW files. A threshold shift is the vacuum step of a blank, which is the same stack with a layer of HfO₂, less this stack's. The learned potential is poor for open 4f shells, so it melted Y in place of Dy, and only the DFT relaxation tells the two apart. There Dy is trivalent, with its 4f electrons held in the core, so their levels are left out of the gap.", "check_against_measurements": "This method missed its check: for six elements, differences between mean shifts were 0.32 V off, where 0.25 was allowed and predicting no change gives 0.44. That supports a large change's direction, and not its size. The other quantities are unchecked. No measured shift was compared for Ce. Measured with Dy alone, in other stacks: about −0.25 V from a 1 nm cap, of which an unknown share reached the interface (Van Elshocht et al., Journal of Vacuum Science and Technology B 27, 209, 2009).", "limits": "There is no silicon channel, gate metal or fixed charge, and the layer was put at the interface by hand. The potentials have no explicit long-range electrostatics. PET-MAD's energies favour large dipoles more than r²SCAN's do, so it probably exaggerates differences between layers. The slab's free faces can set its gap. The melt's height is fixed by an assumed volume for each oxide, which the added thickness mostly repeats.", "note": "This is one small glass. Its step scatters from glass to glass by 0.6 to 1.2 V, depending on the layer, so only the mean of many is a prediction. A state's shares are as our DFT code divides it among the atoms, and another division would give other shares.", "caution": "Some of these results are doubtful; see the notes after them.", "zero_of_the_shifts": "The blank only adds HfO₂ to HfO₂, which should shift nothing, yet its vacuum step lies 0.26 ± 0.05 V from that of the stack with no layer, for an unknown cause. So the zero of these shifts is unsure by about that much, and those from the blank were mostly more negative than the measured ones.", "threshold_shift_of_all_cells_V": {"mean": -0.391, "standard_error": 0.057, "cells": 126, "mean_from_the_stack_with_no_layer": -0.13}, "r2SCAN": {"vacuum_step_hafnia_less_silica_eV": -1.256, "slab_gap_eV": 1.529, "highest_filled_state_shares": {"O": 0.93, "Si": 0.0, "Hf": 0.03, "Ce": 0.04, "Dy": 0.0}, "lowest_empty_state_shares": {"O": 0.05, "Si": 0.0, "Hf": 0.0, "Ce": 0.95, "Dy": 0.0}, "threshold_shift_V": -0.388, "largest_force_left_eV_per_angstrom": 0.074, "dopants": {"Ce": {"effective_coordination_number": 5.04, "oxygen_bond_angstrom": 2.23, "share_of_its_oxygens_on_Si": 0.12, "share_of_its_oxygens_on_Hf": 0.72}, "Dy": {"effective_coordination_number": 6.53, "oxygen_bond_angstrom": 2.321, "share_of_its_oxygens_on_Si": 0.14, "share_of_its_oxygens_on_Hf": 0.79}}, "Si_O_Si_bridges": 46, "oxygens_on_one_Si": 4, "O_O_bonds": 0}, "structure_from_the_learned_potentials": {"cell_angstrom": [10.5, 10.5, 30.0], "elements": "O O O O O O Si Si Si O O O Si O Si Si Si Si O O O O O Si O O O Si O O Si O O O Si O O O Si O O Si O O O O O Si Si O Si O O O O O Si O O Si O Si O Si Si Si O O Si O O O O Hf Hf O Hf Hf O O Hf O O O Hf O O O O O O O Hf O Hf O O O O O Hf Hf O O O Hf Hf Hf O Hf O Hf O O O Hf O Hf O O O O O Hf O O O O O Hf O O Hf O Hf O O O Hf O O Hf Hf O Ce Ce O O O O Ce Ce O O O O O O O Dy Ce Dy O O O O Ce", "tags": "11001100000011010001100001110101101101101100000100001011100001010101011112222112122221212122212121222122211211112112121221211112221211111111221211111111111111111111111", "positions_angstrom": [[8.841, 6.821, 12.68], [3.025, 3.575, 12.573], [2.245, 6.961, 6.231], [9.739, 0.756, 5.444], [9.765, 1.528, 10.06], [7.622, 10.305, 9.977], [4.377, 3.445, 7.012], [8.325, 4.834, 6.792], [2.793, 5.748, 7.159], [3.972, 4.904, 6.38], [1.731, 2.239, 9.082], [9.006, 8.667, 5.772], [5.175, 10.34, 12.443], [1.552, 8.924, 12.351], [6.05, 4.673, 9.02], [8.605, 0.714, 10.906], [5.438, 9.182, 6.848], [8.047, 7.608, 6.569], [8.058, 1.578, 7.215], [1.367, 0.947, 11.491], [3.556, 7.658, 10.943], [2.16, 9.079, 7.981], [0.265, 2.458, 7.021], [9.608, 6.411, 8.803], [4.755, 3.789, 8.572], [6.957, 3.896, 10.117], [2.745, 5.253, 10.668], [0.641, 9.979, 11.584], [3.973, 8.956, 6.173], [8.534, 4.29, 12.159], [6.451, 1.424, 7.092], [7.714, 1.853, 11.65], [0.02, 1.166, 17.138], [10.213, 9.863, 7.651], [9.511, 5.586, 11.926], [0.812, 3.435, 11.102], [1.187, 9.284, 5.574], [5.36, 5.912, 9.862], [4.477, 2.918, 13.139], [9.506, 5.06, 7.905], [9.562, 5.955, 10.34], [1.878, 4.455, 11.755], [5.422, 9.258, 8.491], [1.712, 4.614, 7.631], [3.032, 2.526, 6.898], [6.487, 8.022, 6.442], [5.645, 2.652, 6.38], [3.773, 6.349, 10.018], [9.346, 2.083, 6.354], [3.34, 6.514, 8.471], [2.411, 8.58, 6.445], [6.914, 4.845, 7.639], [6.65, 9.957, 12.952], [8.411, 7.38, 8.178], [0.535, 9.47, 10.07], [9.512, 10.224, 11.938], [0.789, 2.011, 10.38], [0.404, 7.352, 8.574], [8.251, 6.157, 5.855], [1.647, 2.975, 7.653], [6.047, 0.08, 6.289], [3.013, 8.123, 12.445], [5.942, 1.275, 8.625], [7.259, 3.42, 11.639], [10.173, 9.781, 6.03], [6.036, 10.401, 9.502], [8.738, 3.546, 5.871], [5.126, 10.424, 10.81], [0.667, 8.96, 8.595], [5.867, 3.545, 12.541], [7.392, 1.992, 18.646], [4.484, 1.302, 12.876], [7.235, 9.92, 18.844], [2.112, 4.705, 23.024], [9.109, 4.699, 23.03], [0.36, 0.563, 22.732], [0.365, 7.288, 24.125], [6.934, 2.47, 16.743], [5.576, 4.632, 20.879], [7.363, 5.814, 22.745], [7.337, 8.474, 20.298], [7.363, 0.565, 22.739], [5.614, 6.145, 24.556], [0.344, 3.285, 22.541], [3.861, 2.035, 24.125], [0.929, 3.423, 14.826], [2.11, 0.895, 24.542], [8.697, 3.152, 16.21], [5.609, 3.333, 24.509], [5.932, 4.141, 16.487], [2.12, 8.588, 24.488], [3.879, 8.537, 22.536], [0.356, 2.037, 24.124], [2.234, 2.575, 16.997], [3.87, 7.29, 24.124], [2.404, 0.006, 16.109], [9.116, 8.586, 24.502], [0.482, 0.315, 14.329], [2.116, 6.148, 24.548], [2.104, 3.335, 24.491], [5.616, 9.95, 23.02], [0.091, 3.227, 16.674], [9.112, 0.89, 24.55], [3.865, 0.565, 22.73], [5.62, 8.587, 24.5], [7.464, 3.236, 20.41], [5.552, 0.806, 19.187], [5.615, 4.699, 23.033], [8.968, 7.256, 20.232], [3.935, 3.323, 20.431], [2.087, 4.088, 20.858], [4.04, 3.659, 16.71], [5.607, 0.89, 24.548], [9.004, 1.987, 20.692], [4.916, 1.976, 17.64], [7.359, 2.036, 24.132], [0.237, 9.367, 18.576], [9.111, 9.949, 23.023], [4.044, 4.474, 18.709], [9.118, 6.143, 24.554], [3.869, 3.286, 22.544], [6.578, 0.555, 16.175], [3.867, 5.812, 22.74], [2.162, 6.313, 17.848], [2.944, 5.301, 16.292], [2.143, 9.242, 20.746], [5.612, 9.837, 20.877], [9.103, 3.333, 24.508], [7.357, 3.283, 22.547], [2.114, 9.954, 23.016], [9.125, 9.674, 20.842], [0.362, 5.811, 22.739], [4.025, 8.594, 20.288], [0.854, 1.362, 19.75], [0.264, 8.41, 20.322], [9.154, 4.543, 20.898], [5.754, 2.146, 20.658], [3.531, 1.503, 19.79], [5.595, 5.894, 19.203], [1.77, 7.684, 16.575], [0.359, 8.536, 22.539], [7.368, 7.29, 24.131], [0.252, 3.083, 20.506], [7.369, 8.534, 22.542], [6.565, 9.058, 16.708], [2.228, 0.668, 18.218], [4.159, 2.973, 14.73], [2.796, 6.9, 13.435], [3.77, 7.055, 18.938], [4.077, 9.249, 12.946], [0.343, 9.372, 16.05], [8.275, 8.568, 13.802], [6.666, 7.925, 14.986], [4.296, 9.739, 18.616], [0.634, 5.373, 12.495], [7.305, 4.694, 18.95], [6.936, 7.299, 18.422], [5.664, 7.29, 20.655], [10.21, 3.681, 18.684], [9.275, 0.606, 18.994], [9.256, 5.714, 18.741], [1.318, 6.12, 14.798], [8.631, 9.31, 15.962], [10.375, 7.848, 14.629], [0.321, 5.379, 16.944], [0.821, 6.658, 19.387], [2.007, 1.572, 14.632]]}, "structure_after_r2SCAN": {"cell_angstrom": [10.5, 10.5, 30.0], "elements": "O O O O O O Si Si Si O O O Si O Si Si Si Si O O O O O Si O O O Si O O Si O O O Si O O O Si O O Si O O O O O Si Si O Si O O O O O Si O O Si O Si O Si Si Si O O Si O O O O Hf Hf O Hf Hf O O Hf O O O Hf O O O O O O O Hf O Hf O O O O O Hf Hf O O O Hf Hf Hf O Hf O Hf O O O Hf O Hf O O O O O Hf O O O O O Hf O O Hf O Hf O O O Hf O O Hf Hf O Ce Ce O O O O Ce Ce O O O O O O O Dy Ce Dy O O O O Ce", "tags": "11001100000011010001100001110101101101101100000100001011100001010101011112222112122221212122212121222122211211112112121221211112221211111111221211111111111111111111111", "positions_angstrom": [[8.882, 6.845, 12.746], [3.042, 3.631, 12.526], [2.245, 6.961, 6.231], [9.739, 0.756, 5.444], [9.761, 1.584, 10.057], [7.627, 10.322, 9.986], [4.377, 3.445, 7.012], [8.325, 4.834, 6.792], [2.793, 5.748, 7.159], [3.972, 4.904, 6.38], [1.731, 2.239, 9.082], [9.006, 8.667, 5.772], [5.177, 10.462, 12.436], [1.564, 8.957, 12.319], [6.05, 4.673, 9.02], [8.608, 0.754, 10.898], [5.438, 9.182, 6.848], [8.047, 7.608, 6.569], [8.058, 1.578, 7.215], [1.395, 0.973, 11.442], [3.608, 7.742, 10.884], [2.16, 9.079, 7.981], [0.265, 2.458, 7.021], [9.608, 6.411, 8.803], [4.755, 3.789, 8.572], [7.004, 3.908, 10.08], [2.772, 5.314, 10.656], [0.653, 10.023, 11.565], [3.973, 8.956, 6.173], [8.587, 4.316, 12.148], [6.451, 1.424, 7.092], [7.723, 1.893, 11.647], [0.094, 1.747, 16.92], [10.213, 9.863, 7.651], [9.526, 5.644, 11.928], [0.837, 3.478, 11.105], [1.187, 9.284, 5.574], [5.378, 5.92, 9.861], [4.536, 3.055, 13.088], [9.506, 5.06, 7.905], [9.521, 6.0, 10.343], [1.886, 4.535, 11.731], [5.422, 9.258, 8.491], [1.712, 4.614, 7.631], [3.032, 2.526, 6.898], [6.487, 8.022, 6.442], [5.645, 2.652, 6.38], [3.804, 6.396, 10.005], [9.346, 2.083, 6.354], [3.34, 6.514, 8.471], [2.411, 8.58, 6.445], [6.914, 4.845, 7.639], [6.635, 10.081, 12.972], [8.411, 7.38, 8.178], [0.512, 9.482, 10.064], [9.525, 10.278, 11.928], [0.791, 2.053, 10.377], [0.404, 7.352, 8.574], [8.251, 6.157, 5.855], [1.647, 2.975, 7.653], [6.047, 0.08, 6.289], [3.06, 8.218, 12.374], [5.942, 1.275, 8.625], [7.312, 3.468, 11.607], [10.173, 9.781, 6.03], [6.038, 10.41, 9.5], [8.738, 3.546, 5.871], [5.128, 10.506, 10.805], [0.667, 8.96, 8.595], [5.916, 3.662, 12.48], [7.54, 2.655, 18.49], [4.523, 1.436, 12.887], [7.388, 10.583, 18.689], [2.265, 5.417, 22.845], [9.262, 5.411, 22.852], [0.513, 1.276, 22.554], [0.518, 8.001, 23.947], [7.065, 3.096, 16.562], [5.718, 5.316, 20.705], [7.516, 6.526, 22.567], [7.487, 9.147, 20.147], [7.516, 1.277, 22.561], [5.767, 6.857, 24.378], [0.497, 3.998, 22.363], [4.014, 2.748, 23.946], [1.026, 3.99, 14.734], [2.263, 1.608, 24.364], [8.813, 3.802, 16.029], [5.762, 4.045, 24.331], [6.01, 4.712, 16.193], [2.273, 9.301, 24.31], [4.032, 9.25, 22.358], [0.509, 2.749, 23.946], [2.338, 3.119, 16.912], [4.023, 8.003, 23.946], [2.448, 0.527, 16.029], [9.268, 9.298, 24.324], [0.589, 0.668, 14.179], [2.269, 6.861, 24.37], [2.256, 4.048, 24.313], [5.768, 10.663, 22.842], [0.182, 3.775, 16.573], [9.264, 1.603, 24.371], [4.017, 1.277, 22.552], [5.773, 9.299, 24.321], [7.624, 3.911, 20.236], [5.726, 1.474, 19.056], [5.768, 5.412, 22.854], [9.113, 7.929, 20.06], [4.085, 3.984, 20.263], [2.23, 4.76, 20.656], [4.148, 4.206, 16.546], [5.759, 1.602, 24.369], [9.145, 2.652, 20.567], [5.066, 2.6, 17.515], [7.512, 2.749, 23.954], [0.363, 10.005, 18.398], [9.264, 10.662, 22.844], [4.21, 5.122, 18.52], [9.271, 6.855, 24.375], [4.022, 3.998, 22.365], [6.756, 1.186, 16.033], [4.02, 6.525, 22.562], [2.327, 6.892, 17.709], [3.008, 5.813, 16.151], [2.293, 9.91, 20.517], [5.758, 10.515, 20.709], [9.255, 4.046, 24.329], [7.51, 3.996, 22.368], [2.266, 10.667, 22.838], [9.284, 10.352, 20.66], [0.514, 6.524, 22.561], [4.183, 9.249, 20.127], [0.976, 2.005, 19.588], [0.407, 9.069, 20.155], [9.311, 5.235, 20.709], [5.909, 2.835, 20.504], [3.681, 2.159, 19.658], [5.732, 6.561, 19.055], [1.9, 8.231, 16.435], [0.512, 9.248, 22.361], [7.52, 8.003, 23.953], [0.401, 3.728, 20.347], [7.522, 9.247, 22.363], [6.648, 9.66, 16.608], [2.382, 1.237, 18.124], [4.233, 3.249, 14.664], [2.902, 6.976, 13.344], [3.912, 7.708, 18.778], [4.056, 9.384, 12.906], [0.4, 9.829, 15.934], [8.292, 8.668, 13.806], [6.744, 8.196, 15.099], [4.466, 10.387, 18.459], [0.664, 5.489, 12.418], [7.431, 5.36, 18.752], [7.06, 7.985, 18.296], [5.81, 7.958, 20.515], [10.23, 4.24, 18.539], [9.405, 1.284, 18.835], [9.403, 6.362, 18.577], [1.321, 6.446, 14.695], [8.678, 9.727, 15.851], [10.381, 8.189, 14.59], [0.432, 5.952, 16.866], [0.956, 7.311, 19.214], [2.023, 2.027, 14.546]]}, "notes_on_the_results": {"known_limit": "Where our DFT code holds a lanthanide's 4f shell in the core, it uses pslibrary's PAW files with an added f projector. That projector was set by agreement with VASP, so a repeat in VASP isn't wholly independent. "}, "run_times": ["melt and quench of 2 cells with the learned potential PET-MAD, 64 runs (167 atoms): 2,269 to 6,037 s each on 4 vCPUs (AMD EPYC, Intel Xeon).", "r²SCAN relaxation in our DFT code, 127 runs (167 atoms): 453 to 4,989 s each on 16 vCPUs (AMD EPYC, Intel Xeon).", "HSE06 single point in our DFT code, 4 runs (167 atoms): 740 to 1,771 s each on 16 vCPUs (Intel Xeon).", "r²SCAN relaxation in our DFT code, with no result as it passed its time limit: 21,604 s on 16 vCPUs (Intel Xeon)."]}